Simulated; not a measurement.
{"material": "amorphous Si₀.₈La₀.₂O₁.₁₆N₀.₅ on Si", "family": "amorphous insulators on silicon, germanium and other cubic channels", "design": {"channel": "Si", "host": "Si", "guest": "La", "share": 0.2, "nitrogen": 0.3}, "what": "one periodic stack of amorphous Si₀.₈La₀.₂O₁.₁₆N₀.₅ and Si(001), with two interfaces", "formula": "La10N28O67Si127", "method": "A stack is periodic, with two abrupt interfaces on Si(001), and has no native oxide, interlayer, hydrogen or fixed charge. The insulator has just enough extra anions to take the electrons of the faces' cut bonds. The insulator was melted and quenched between the faces by the learned potential PET-MAD, with every mass set to 25 u, under restraints that keep the channel whole, its back bonds free of anions, the anions apart and the film unpolarised. Then r²SCAN relaxed it for up to about eight steps at one k-point, with the channel's inner planes held, and lined up the two sides by the potentials at their atoms. The insulator's edges are medians over 6 cells of the glass alone, which PET-MAD quenched and r²SCAN relaxed. They are from PBE0 with 1/ε∞ of exact exchange, in one snapshot of PET-MAD's zero-point and 300 K vibrations. The channel's edges are HSE06's at r²SCAN's lattice, with the valence edge raised as spin–orbit coupling raises r²SCAN's. The code is our DFT code, but for the channel's lattice and spin–orbit shift and the glass's ε∞, which are VASP's.", "check_against_measurements": {"summary": "This method failed its check, against internal photoemission from one group on 12 channels and photoemission from seven groups on silicon. Between channels, a change in the insulator's conduction edge over the channel's valence edge was 0.68 eV off (root mean square), where 0.5 was allowed and predicting no change gives 0.70. A change of insulator was 0.69 eV off for electrons, against 0.64, and 0.87 for holes, against 0.92. Without silica, both were about twice as far off as predicting no change. Against internal photoemission, the conduction edges of insulators other than silica lay 0.5 eV too low on silicon, on average, and 0.5 eV too high on germanium. Barriers for holes were 0.7 eV too high on average, and Al₂O₃'s and HfO₂'s on silicon 0.9 to 2.3 eV too high. Nine of the alloy channels weren't compared, SiGe among them. The channel's gap, which the barrier for electrons subtracts, is unchecked, as are the density, the permittivity and the bonds.", "properties": {}}, "caveats": ["The potential feels no long-range field, and it sets where the ions near the interface end up, and so the interface's dipole. Melting eight pairs again in r²SCAN moved their mean barriers by up to 0.7 eV, and the standard errors leave that out.", "A stack has a gap if r²SCAN gives it over 0.3 eV at its one k-point. The others are averaged in, and the mean is unsound if they are the majority.", "By our own rule, a cell is partly crystallised if its cations' strongest Bragg peak is over half a perfect crystal's. Glassy ones have 0.15 to 0.4 of it, and some lie between.", "The hybrid's gaps of these glasses can miss those of real films by about 2 eV either way. Silica's is 9.9 eV against a measured 8.9 (Afanas'ev and Stesmans, 2000)."], "against_photoemission": "This very pair wasn't compared. In the check's Si₀.₅₇Hf₀.₄₃O₁.₂₆N₀.₄₉ on Si, the insulator's conduction edge over the channel's valence edge is 0.38 eV above one group's measured value, and the barrier for holes is 0.60 eV above one group's measured value. Nitrogen moves the valence edge, and this design may miss by another amount.", "this_stack": {"electron_barrier_ev": 1.997, "hole_barrier_ev": 2.961, "r2scan_gap_at_one_k_point_ev": 0.304}, "mean_of_all_stacks": {"electron_barrier_ev": 1.963, "hole_barrier_ev": 2.996, "percent_with_a_gap": 70.0}, "partly_crystallised": false, "strongest_bragg_peak_of_the_cations": 0.203, "mean_atom_of_the_channel_faces": {"bonds_to_insulator_anions": 1.938, "bonds_to_insulator_cations": 0.0, "bonds_along_the_face": 0.0, "share_with_under_four_bonds": 0.062}, "largest_force_left_ev_angstrom": 0.207, "quench_ps": 13.8, "structure_from_learned_potential": {"lattice_angstrom": [[10.88, 0.0, 0.0], [0.0, 10.88, 0.0], [0.0, 0.0, 32.16]], "sites_fractional": [["Si", 0.0034, 0.976, 0.4223], ["Si", 0.2915, 0.2822, 0.4249], ["Si", 0.045, 0.5443, 0.4232], ["Si", 0.2564, 0.7478, 0.4171], ["Si", 0.4559, 0.967, 0.4269], ["Si", 0.7612, 0.2492, 0.4233], ["Si", 0.5098, 0.4833, 0.4205], ["Si", 0.7805, 0.7862, 0.4178], ["Si", 0.141, 0.3874, 0.3838], ["Si", 0.3746, 0.1234, 0.3818], ["Si", 0.132, 0.8728, 0.376], ["Si", 0.3896, 0.622, 0.3799], ["Si", 0.6378, 0.3675, 0.3789], ["Si", 0.892, 0.1267, 0.3845], ["Si", 0.6203, 0.885, 0.3827], ["Si", 0.8874, 0.6324, 0.3807], ["Si", 0.0089, 0.2595, 0.341], ["Si", 0.2526, 0.0056, 0.337], ["Si", 0.0024, 0.7523, 0.3358], ["Si", 0.2574, 0.504, 0.3377], ["Si", 0.5018, 0.2452, 0.3384], ["Si", 0.7514, 0.0077, 0.3403], ["Si", 0.5067, 0.7545, 0.3383], ["Si", 0.7587, 0.5042, 0.339], ["Si", 0.125, 0.125, 0.296], ["Si", 0.375, 0.375, 0.296], ["Si", 0.125, 0.625, 0.296], ["Si", 0.375, 0.875, 0.296], ["Si", 0.625, 0.125, 0.296], ["Si", 0.875, 0.375, 0.296], ["Si", 0.625, 0.625, 0.296], ["Si", 0.875, 0.875, 0.296], ["Si", 0.0, 0.0, 0.2537], ["Si", 0.25, 0.25, 0.2537], ["Si", 0.0, 0.5, 0.2537], ["Si", 0.25, 0.75, 0.2537], ["Si", 0.5, 0.0, 0.2537], ["Si", 0.75, 0.25, 0.2537], ["Si", 0.5, 0.5, 0.2537], ["Si", 0.75, 0.75, 0.2537], ["Si", 0.125, 0.375, 0.2114], ["Si", 0.375, 0.125, 0.2114], ["Si", 0.125, 0.875, 0.2114], ["Si", 0.375, 0.625, 0.2114], ["Si", 0.625, 0.375, 0.2114], ["Si", 0.875, 0.125, 0.2114], ["Si", 0.625, 0.875, 0.2114], ["Si", 0.875, 0.625, 0.2114], ["Si", 0.0, 0.25, 0.1691], ["Si", 0.25, 0.0, 0.1691], ["Si", 0.0, 0.75, 0.1691], ["Si", 0.25, 0.5, 0.1691], ["Si", 0.5, 0.25, 0.1691], ["Si", 0.75, 0.0, 0.1691], ["Si", 0.5, 0.75, 0.1691], ["Si", 0.75, 0.5, 0.1691], ["Si", 0.125, 0.125, 0.1269], ["Si", 0.375, 0.375, 0.1269], ["Si", 0.125, 0.625, 0.1269], ["Si", 0.375, 0.875, 0.1269], ["Si", 0.625, 0.125, 0.1269], ["Si", 0.875, 0.375, 0.1269], ["Si", 0.625, 0.625, 0.1269], ["Si", 0.875, 0.875, 0.1269], ["Si", 0.0028, 0.9998, 0.0845], ["Si", 0.2403, 0.2562, 0.0848], ["Si", 0.9985, 0.5031, 0.0832], ["Si", 0.2545, 0.7412, 0.0816], ["Si", 0.501, 0.9942, 0.0826], ["Si", 0.7481, 0.2456, 0.0837], ["Si", 0.4991, 0.4977, 0.0818], ["Si", 0.7448, 0.75, 0.0846], ["Si", 0.1111, 0.3722, 0.0383], ["Si", 0.3605, 0.1206, 0.0464], ["Si", 0.1128, 0.8572, 0.043], ["Si", 0.3799, 0.617, 0.0338], ["Si", 0.6145, 0.3588, 0.0395], ["Si", 0.881, 0.1278, 0.0414], ["Si", 0.6174, 0.8568, 0.0375], ["Si", 0.8648, 0.6246, 0.0422], ["Si", 0.9518, 0.2843, 0.9931], ["Si", 0.2176, 0.0069, 0.0083], ["Si", 0.9575, 0.7728, 0.9971], ["Si", 0.2628, 0.4676, 0.9972], ["Si", 0.455, 0.2526, 0.9986], ["Si", 0.7685, 0.9773, 0.0067], ["Si", 0.5343, 0.6969, 0.9829], ["Si", 0.7419, 0.4908, 0.0023], ["O", 0.0246, 0.4856, 0.768], ["O", 0.2574, 0.8433, 0.6834], ["N", 0.8996, 0.3576, 0.5342], ["O", 0.4241, 0.962, 0.9003], ["O", 0.2644, 0.226, 0.4695], ["Si", 0.6327, 0.1205, 0.9367], ["O", 0.5303, 0.229, 0.7667], ["O", 0.8488, 0.3973, 0.9813], ["O", 0.6838, 0.0802, 0.9811], ["O", 0.9084, 0.3537, 0.6947], ["O", 0.7942, 0.5406, 0.7492], ["Si", 0.9024, 0.0899, 0.6454], ["Si", 0.5162, 0.9246, 0.6168], ["N", 0.244, 0.5669, 0.6002], ["O", 0.6027, 0.6454, 0.7112], ["Si", 0.5223, 0.6903, 0.7523], ["O", 0.9523, 0.9576, 0.7714], ["Si", 0.6206, 0.1631, 0.8029], ["O", 0.9283, 0.0543, 0.8424], ["Si", 0.9349, 0.4948, 0.5088], ["N", 0.8539, 0.8771, 0.9768], ["O", 0.7688, 0.8994, 0.8214], ["O", 0.8347, 0.3798, 0.8807], ["N", 0.1006, 0.09, 0.9902], ["O", 0.4356, 0.4489, 0.5672], ["Si", 0.0928, 0.1192, 0.9408], ["O", 0.9332, 0.0117, 0.5306], ["Si", 0.7211, 0.557, 0.7041], ["Si", 0.1003, 0.5616, 0.5809], ["O", 0.8442, 0.3879, 0.6177], ["O", 0.2616, 0.4229, 0.7735], ["O", 0.6025, 0.5305, 0.4569], ["Si", 0.9854, 0.3484, 0.9008], ["Si", 0.5868, 0.4296, 0.5749], ["N", 0.6413, 0.5783, 0.9713], ["O", 0.0762, 0.0117, 0.4652], ["O", 0.1808, 0.6308, 0.8114], ["O", 0.1692, 0.0785, 0.8427], ["O", 0.3291, 0.2542, 0.8434], ["O", 0.8056, 0.573, 0.5096], ["Si", 0.6735, 0.3399, 0.8832], ["Si", 0.3314, 0.4416, 0.606], ["N", 0.3968, 0.7787, 0.7373], ["N", 0.0091, 0.1883, 0.6045], ["N", 0.0804, 0.8483, 0.8357], ["O", 0.5832, 0.8187, 0.8584], ["N", 0.1815, 0.6127, 0.7231], ["O", 0.7223, 0.7371, 0.4603], ["Si", 0.2422, 0.7519, 0.7247], ["O", 0.8853, 0.8868, 0.4313], ["Si", 0.1391, 0.6839, 0.4993], ["O", 0.7505, 0.2543, 0.4734], ["Si", 0.9917, 0.0308, 0.5779], ["Si", 0.6751, 0.6252, 0.4889], ["O", 0.1923, 0.1452, 0.7587], ["N", 0.2378, 0.1478, 0.9168], ["N", 0.9039, 0.9664, 0.6149], ["La", 0.4615, 0.4173, 0.8243], ["O", 0.499, 0.0402, 0.4671], ["O", 0.509, 0.9066, 0.6693], ["La", 0.7851, 0.708, 0.6032], ["O", 0.9609, 0.0866, 0.6906], ["Si", 0.6285, 0.596, 0.9171], ["Si", 0.0964, 0.6029, 0.9291], ["Si", 0.3911, 0.8958, 0.6998], ["N", 0.3789, 0.9061, 0.5947], ["O", 0.9522, 0.7162, 0.7717], ["Si", 0.863, 0.5403, 0.8783], ["Si", 0.8438, 0.0161, 0.8018], ["La", 0.3285, 0.9942, 0.7958], ["N", 0.7637, 0.1254, 0.7774], ["O", 0.6116, 0.7913, 0.7752], ["O", 0.822, 0.616, 0.6722], ["O", 0.4103, 0.3787, 0.4368], ["O", 0.3614, 0.3594, 0.9808], ["Si", 0.3582, 0.0543, 0.9327], ["Si", 0.1647, 0.2217, 0.6287], ["Si", 0.9068, 0.5752, 0.7799], ["Si", 0.5416, 0.3584, 0.6571], ["N", 0.7705, 0.6439, 0.899], ["N", 0.744, 0.1721, 0.5587], ["La", 0.4437, 0.2067, 0.5071], ["N", 0.9941, 0.2474, 0.9406], ["O", 0.6772, 0.2575, 0.9256], ["Si", 0.6713, 0.1739, 0.6038], ["Si", 0.0334, 0.8353, 0.7837], ["O", 0.5854, 0.6748, 0.523], ["La", 0.0009, 0.2064, 0.7432], ["N", 0.6284, 0.2667, 0.8408], ["O", 0.6386, 0.3789, 0.5297], ["O", 0.1646, 0.6801, 0.8932], ["N", 0.7668, 0.179, 0.65], ["Si", 0.4547, 0.8166, 0.8861], ["O", 0.086, 0.2917, 0.8675], ["Si", 0.0567, 0.9915, 0.8584], ["Si", 0.6184, 0.8849, 0.8147], ["O", 0.3538, 0.8546, 0.4362], ["Si", 0.2015, 0.7356, 0.8486], ["O", 0.3114, 0.9641, 0.9691], ["O", 0.6066, 0.8157, 0.6023], ["O", 0.8764, 0.5597, 0.8282], ["O", 0.9689, 0.4711, 0.4601], ["Si", 0.2764, 0.0169, 0.583], ["N", 0.1487, 0.6515, 0.4456], ["N", 0.5892, 0.3092, 0.6091], ["N", 0.5905, 0.4709, 0.8877], ["O", 0.2267, 0.0864, 0.6267], ["N", 0.5493, 0.0192, 0.8046], ["O", 0.4185, 0.4442, 0.6494], ["O", 0.6432, 0.5524, 0.5935], ["O", 0.4906, 0.5736, 0.7795], ["Si", 0.1719, 0.5389, 0.7703], ["La", 0.3219, 0.2676, 0.7255], ["Si", 0.7601, 0.2829, 0.5248], ["O", 0.0194, 0.7027, 0.9558], ["O", 0.0035, 0.6419, 0.6089], ["O", 0.0521, 0.8059, 0.5037], ["O", 0.6683, 0.0206, 0.9034], ["N", 0.9994, 0.5049, 0.9034], ["N", 0.0615, 0.5716, 0.5284], ["O", 0.4972, 0.2378, 0.6821], ["La", 0.6129, 0.0896, 0.714], ["O", 0.1505, 0.2835, 0.6745], ["La", 0.8065, 0.8641, 0.904], ["O", 0.2623, 0.3096, 0.6036], ["Si", 0.9437, 0.3279, 0.5849], ["N", 0.3421, 0.7936, 0.8502], ["Si", 0.0606, 0.9521, 0.512], ["La", 0.0329, 0.5261, 0.6716], ["O", 0.3949, 0.0278, 0.7234], ["O", 0.4772, 0.1487, 0.9496], ["Si", 0.2134, 0.2073, 0.8678], ["O", 0.0576, 0.42, 0.5945], ["N", 0.672, 0.4169, 0.6818], ["O", 0.0403, 0.0028, 0.9086], ["O", 0.1618, 0.8419, 0.7575], ["La", 0.4205, 0.7019, 0.565], ["O", 0.2743, 0.7075, 0.5153], ["N", 0.1366, 0.9847, 0.5583], ["O", 0.1963, 0.5252, 0.9553], ["N", 0.5153, 0.7193, 0.9267], ["O", 0.3453, 0.1165, 0.554], ["Si", 0.7962, 0.3337, 0.6627], ["O", 0.5823, 0.0585, 0.6146]]}, "structure_after_r2scan": {"lattice_angstrom": [[10.88, 0.0, 0.0], [0.0, 10.88, 0.0], [0.0, 0.0, 32.16]], "sites_fractional": [["Si", 0.9974, 0.9735, 0.4245], ["Si", 0.2818, 0.2837, 0.4237], ["Si", 0.0412, 0.5483, 0.4231], ["Si", 0.2553, 0.7492, 0.4183], ["Si", 0.4523, 0.9701, 0.4268], ["Si", 0.7602, 0.2479, 0.4246], ["Si", 0.5026, 0.4824, 0.4236], ["Si", 0.7758, 0.7864, 0.4179], ["Si", 0.1365, 0.3917, 0.3834], ["Si", 0.3694, 0.1247, 0.3821], ["Si", 0.1293, 0.8738, 0.3777], ["Si", 0.3883, 0.6225, 0.3813], ["Si", 0.634, 0.3706, 0.3812], ["Si", 0.8904, 0.125, 0.3849], ["Si", 0.6175, 0.8867, 0.3831], ["Si", 0.8849, 0.6358, 0.3807], ["Si", 0.0076, 0.26, 0.3409], ["Si", 0.2503, 0.0044, 0.3373], ["Si", 0.0027, 0.7533, 0.3359], ["Si", 0.2578, 0.5051, 0.3378], ["Si", 0.501, 0.2446, 0.3392], ["Si", 0.75, 0.0064, 0.3402], ["Si", 0.5059, 0.7537, 0.3387], ["Si", 0.7587, 0.5037, 0.3395], ["Si", 0.125, 0.125, 0.296], ["Si", 0.375, 0.375, 0.296], ["Si", 0.125, 0.625, 0.296], ["Si", 0.375, 0.875, 0.296], ["Si", 0.625, 0.125, 0.296], ["Si", 0.875, 0.375, 0.296], ["Si", 0.625, 0.625, 0.296], ["Si", 0.875, 0.875, 0.296], ["Si", 0.0, 0.0, 0.2537], ["Si", 0.25, 0.25, 0.2537], ["Si", 0.0, 0.5, 0.2537], ["Si", 0.25, 0.75, 0.2537], ["Si", 0.5, 0.0, 0.2537], ["Si", 0.75, 0.25, 0.2537], ["Si", 0.5, 0.5, 0.2537], ["Si", 0.75, 0.75, 0.2537], ["Si", 0.125, 0.375, 0.2114], ["Si", 0.375, 0.125, 0.2114], ["Si", 0.125, 0.875, 0.2114], ["Si", 0.375, 0.625, 0.2114], ["Si", 0.625, 0.375, 0.2114], ["Si", 0.875, 0.125, 0.2114], ["Si", 0.625, 0.875, 0.2114], ["Si", 0.875, 0.625, 0.2114], ["Si", 0.0, 0.25, 0.1691], ["Si", 0.25, 0.0, 0.1691], ["Si", 0.0, 0.75, 0.1691], ["Si", 0.25, 0.5, 0.1691], ["Si", 0.5, 0.25, 0.1691], ["Si", 0.75, 0.0, 0.1691], ["Si", 0.5, 0.75, 0.1691], ["Si", 0.75, 0.5, 0.1691], ["Si", 0.125, 0.125, 0.1269], ["Si", 0.375, 0.375, 0.1269], ["Si", 0.125, 0.625, 0.1269], ["Si", 0.375, 0.875, 0.1269], ["Si", 0.625, 0.125, 0.1269], ["Si", 0.875, 0.375, 0.1269], ["Si", 0.625, 0.625, 0.1269], ["Si", 0.875, 0.875, 0.1269], ["Si", 0.0027, 0.0007, 0.0849], ["Si", 0.2401, 0.2569, 0.0856], ["Si", 0.9979, 0.5045, 0.0838], ["Si", 0.2533, 0.7424, 0.0822], ["Si", 0.5017, 0.9941, 0.0836], ["Si", 0.7478, 0.2458, 0.0844], ["Si", 0.4978, 0.4986, 0.0825], ["Si", 0.7445, 0.751, 0.085], ["Si", 0.1096, 0.3724, 0.0396], ["Si", 0.3621, 0.1206, 0.0485], ["Si", 0.1124, 0.8579, 0.0433], ["Si", 0.3782, 0.6192, 0.0348], ["Si", 0.6135, 0.3599, 0.041], ["Si", 0.8814, 0.1299, 0.0424], ["Si", 0.6165, 0.8596, 0.0385], ["Si", 0.8658, 0.6271, 0.0428], ["Si", 0.9502, 0.2881, 0.9956], ["Si", 0.2176, 0.011, 0.0109], ["Si", 0.9572, 0.7748, 0.9978], ["Si", 0.2604, 0.4688, 0.9995], ["Si", 0.4522, 0.2555, 0.0015], ["Si", 0.7678, 0.98, 0.0085], ["Si", 0.5335, 0.7013, 0.9859], ["Si", 0.74, 0.4935, 0.0047], ["O", 0.021, 0.4909, 0.7709], ["O", 0.2489, 0.8561, 0.6865], ["N", 0.8913, 0.3616, 0.5327], ["O", 0.4246, 0.9697, 0.9029], ["O", 0.2452, 0.2287, 0.4681], ["Si", 0.6305, 0.1282, 0.9393], ["O", 0.5285, 0.2348, 0.7711], ["O", 0.8473, 0.4, 0.9843], ["O", 0.6825, 0.0826, 0.983], ["O", 0.9019, 0.3538, 0.6986], ["O", 0.7901, 0.546, 0.7509], ["Si", 0.898, 0.0836, 0.6488], ["Si", 0.5128, 0.9239, 0.6178], ["N", 0.2302, 0.5531, 0.6022], ["O", 0.5972, 0.6459, 0.7136], ["Si", 0.5157, 0.6942, 0.7538], ["O", 0.9545, 0.9649, 0.7774], ["Si", 0.6194, 0.1678, 0.8072], ["O", 0.9186, 0.0452, 0.8504], ["Si", 0.9286, 0.4953, 0.5078], ["N", 0.8533, 0.8795, 0.9789], ["O", 0.7645, 0.8989, 0.823], ["O", 0.8297, 0.3839, 0.8839], ["N", 0.103, 0.099, 0.9938], ["O", 0.4228, 0.4315, 0.5677], ["Si", 0.0924, 0.1234, 0.9441], ["O", 0.9231, 0.9995, 0.5345], ["Si", 0.7154, 0.5579, 0.7056], ["Si", 0.0886, 0.5423, 0.5802], ["O", 0.8403, 0.3868, 0.6215], ["O", 0.2581, 0.4281, 0.7739], ["O", 0.5821, 0.5312, 0.4638], ["Si", 0.9811, 0.3515, 0.9034], ["Si", 0.5736, 0.4139, 0.5755], ["N", 0.6391, 0.5822, 0.974], ["O", 0.0668, 0.0083, 0.4683], ["O", 0.1809, 0.634, 0.813], ["O", 0.158, 0.081, 0.8458], ["O", 0.323, 0.2513, 0.8442], ["O", 0.7979, 0.5739, 0.5104], ["Si", 0.6689, 0.346, 0.8868], ["Si", 0.3208, 0.4307, 0.6075], ["N", 0.3928, 0.7821, 0.7371], ["N", 0.0009, 0.1768, 0.6091], ["N", 0.0772, 0.8467, 0.8402], ["O", 0.5802, 0.8235, 0.8609], ["N", 0.1729, 0.62, 0.7244], ["O", 0.7102, 0.7329, 0.4587], ["Si", 0.2364, 0.7583, 0.7265], ["O", 0.8802, 0.8836, 0.4346], ["Si", 0.1365, 0.6791, 0.5005], ["O", 0.7469, 0.2404, 0.4749], ["Si", 0.983, 0.0207, 0.5817], ["Si", 0.6673, 0.6293, 0.4909], ["O", 0.192, 0.1513, 0.7626], ["N", 0.2359, 0.1539, 0.9191], ["N", 0.8945, 0.9587, 0.6189], ["La", 0.4578, 0.4183, 0.8254], ["O", 0.4942, 0.0448, 0.4674], ["O", 0.5012, 0.9268, 0.6705], ["La", 0.772, 0.695, 0.6004], ["O", 0.951, 0.0778, 0.6948], ["Si", 0.6267, 0.6013, 0.9195], ["Si", 0.0958, 0.6039, 0.9306], ["Si", 0.3851, 0.9047, 0.7017], ["N", 0.3746, 0.9013, 0.5964], ["O", 0.9471, 0.7224, 0.7754], ["Si", 0.8593, 0.5443, 0.8803], ["Si", 0.8415, 0.0185, 0.8069], ["La", 0.3247, 0.0065, 0.799], ["N", 0.7639, 0.1309, 0.7835], ["O", 0.6037, 0.7959, 0.7771], ["O", 0.8141, 0.615, 0.6728], ["O", 0.4014, 0.3774, 0.4387], ["O", 0.3588, 0.3606, 0.9831], ["Si", 0.3556, 0.0601, 0.9348], ["Si", 0.1535, 0.2119, 0.6315], ["Si", 0.9025, 0.5799, 0.7818], ["Si", 0.5375, 0.3551, 0.6588], ["N", 0.769, 0.6486, 0.902], ["N", 0.7786, 0.1966, 0.5686], ["La", 0.4184, 0.2067, 0.5064], ["N", 0.9913, 0.2504, 0.9433], ["O", 0.6731, 0.267, 0.93], ["Si", 0.6753, 0.1716, 0.6076], ["Si", 0.0321, 0.8387, 0.7879], ["O", 0.5929, 0.6883, 0.5279], ["La", 0.9981, 0.2045, 0.7449], ["N", 0.6221, 0.2698, 0.8456], ["O", 0.6246, 0.3573, 0.5308], ["O", 0.1712, 0.674, 0.8949], ["N", 0.7613, 0.1753, 0.6546], ["Si", 0.4518, 0.8233, 0.8887], ["O", 0.0818, 0.2959, 0.87], ["Si", 0.0529, 0.9887, 0.8635], ["Si", 0.6142, 0.8875, 0.8166], ["O", 0.352, 0.856, 0.438], ["Si", 0.201, 0.737, 0.8507], ["O", 0.3095, 0.9693, 0.9711], ["O", 0.5957, 0.804, 0.6088], ["O", 0.8697, 0.561, 0.8301], ["O", 0.9591, 0.4754, 0.4588], ["Si", 0.2685, 0.0108, 0.5852], ["N", 0.1481, 0.6509, 0.4468], ["N", 0.5835, 0.3, 0.6115], ["N", 0.587, 0.4771, 0.8902], ["O", 0.22, 0.0781, 0.6295], ["N", 0.5478, 0.0238, 0.8075], ["O", 0.412, 0.4375, 0.6502], ["O", 0.6263, 0.5397, 0.5929], ["O", 0.4826, 0.581, 0.7827], ["Si", 0.1678, 0.5443, 0.7711], ["La", 0.3172, 0.2699, 0.7261], ["Si", 0.7585, 0.2822, 0.525], ["O", 0.022, 0.7078, 0.9567], ["O", 0.9912, 0.6262, 0.6077], ["O", 0.0479, 0.7995, 0.506], ["O", 0.6654, 0.031, 0.905], ["N", 0.9949, 0.5077, 0.9062], ["N", 0.058, 0.5645, 0.5278], ["O", 0.4963, 0.2358, 0.6854], ["La", 0.6115, 0.0918, 0.7195], ["O", 0.1418, 0.273, 0.678], ["La", 0.7957, 0.8691, 0.9061], ["O", 0.2537, 0.2989, 0.6075], ["Si", 0.9185, 0.309, 0.5844], ["N", 0.3385, 0.8028, 0.8529], ["Si", 0.052, 0.9455, 0.5147], ["La", 0.0248, 0.5264, 0.671], ["O", 0.3919, 0.0331, 0.7277], ["O", 0.4747, 0.1541, 0.9528], ["Si", 0.2072, 0.2094, 0.8698], ["O", 0.0433, 0.4012, 0.5921], ["N", 0.6655, 0.4164, 0.6843], ["O", 0.0437, 0.0025, 0.9138], ["O", 0.1605, 0.8461, 0.7617], ["La", 0.415, 0.6962, 0.5679], ["O", 0.2705, 0.7025, 0.5182], ["N", 0.1277, 0.9774, 0.5614], ["O", 0.1928, 0.5246, 0.9577], ["N", 0.5159, 0.7272, 0.9297], ["O", 0.3351, 0.1115, 0.5561], ["Si", 0.7915, 0.3326, 0.666], ["O", 0.5902, 0.0497, 0.6077]]}, "definitions": "The barrier for holes is the channel's valence edge less the insulator's, and that for electrons is the insulator's conduction edge less the channel's. By our own rule, the glass's valence edge passes over one filled level for every 20 anions, which in oxides usually puts it 0.2 to 0.7 eV under the highest, and with nitrogen can put it further. Its conduction edge passes over up to as many empty levels that are spread over fewer than ten atoms.", "run_times": ["r²SCAN and HSE06 on the channel's crystal in our DFT code (8 atoms): 26 s on 16 vCPUs (Intel Xeon).", "melt, quench and vibrations of the glass with PET-MAD, 6 runs (114 atoms): 2,198 to 2,307 s each on 4 vCPUs (AMD EPYC).", "r²SCAN relaxation of the glass in our DFT code, 6 runs (114 atoms): 199 to 964 s each on 16 vCPUs (AMD EPYC, Intel Xeon).", "levels of the glass in our DFT code, once with HSE06 and twice with dielectric-dependent PBE0, 6 runs (114 atoms): 216 to 518 s each on 16 vCPUs (AMD EPYC, Intel Xeon).", "melt and quench of the insulator on the channel with PET-MAD, 10 runs (232 atoms): 568 to 1,410 s each on 16 vCPUs (AMD EPYC, Intel Xeon).", "r²SCAN relaxation of the stack in our DFT code, 10 runs (232 atoms): 103 to 299 s each on 16 vCPUs (AMD EPYC, Intel Xeon)."]}